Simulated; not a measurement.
{"property": "migration barrier of a dopant or an impurity", "host": "GaP", "host_structure": "zinc-blende", "guest": "Ta", "defect": "interstitial Ta", "charge": 0, "unpaired_electrons": 1, "choice_of_charge": "A rough first look in r²SCAN tried the charges +4, +3, +2, +1 and 0. This one was taken as the lowest of those over part of the gap. It needn't be the stable one at a given Fermi level.", "definition": "The highest point of the lowest path that was found on which the guest can travel without end in at least one direction, counted from the defect's lowest form (a form is a relaxed local minimum), at a fixed charge and spin. As for diffusion in equilibrium, the path needn't pass through that form, though a guest that starts there has to get out of it first. The guest may take a host atom's site while that atom stays beside it (within 3.3 Å for the lowest form, unless the path has a lower one, and about 4.7 Å on the way, or 0.3 Å more in the larger cell). It leaves out the energy to form the defect, and any trapping at others.", "method": "Plane-wave PAW DFT in our DFT code, on the host's r²SCAN lattice, with the supercell fixed and all atoms free. Forms were relaxed from many starts and joined by climbing-image elastic bands, in r²SCAN at 420 eV, in 64 sites with 2×2×2 k-points. The search then went on from its low forms and hops in 216 sites with one mean-value k-point. In all it took 166 relaxations and 105 bands in r²SCAN. r²SCAN's barrier is from single points on the deciding structures, at 520 eV with 2×2×2 k-points. HSE06's adds to each of those the change from r²SCAN to HSE06 in the 64-site cell, where both relaxed the forms and the bands. HSE06 had no search of its own. The number of unpaired electrons was held, and a path on which it changes could be lower. There is no zero-point, thermal, spin–orbit or added dispersion term.", "known_errors": "Against measured barriers of interstitials, r²SCAN missed 13 in covalent semiconductors, mostly silicon, by 0.11 eV on average (at worst 0.75 too low); 5 of H, Li and He in TiO₂, SnO₂ and In₂O₃ by 0.42 eV on average (at worst 1.15 too low); and 10 loosely measured ones, most in nitrides, by 0.43 eV on average (at worst 1.15 too low). HSE06 did about as well. None was of a halogen or in HfO₂, ZrO₂ or Al₂O₃, and a measured barrier can include trapping or be along a harder direction. The search can miss a lower form or path. A second one, with other random starts and twice the effort, moved 3 of 97 barriers by over 0.1 eV. VASP, on the same structures, came within 0.02 eV of 18 r²SCAN barriers of closed-shell defects in hosts with a gap, on average, and 0.11 at worst.", "doubts": ["Some of these results are doubtful; see the notes after them."], "migration_barrier_eV": {"r2SCAN": 1.95, "HSE06": 1.95}, "r2SCAN_barrier_is_for_travel": "in all three dimensions", "directions": {"about": "These are r²SCAN's as relaxed, and those by extent count from form A. Directions and planes are in the conventional cell, and stand for their equivalents, which together may span more dimensions than one path does. All but the lowest had a lighter search, and so are upper bounds.", "r2SCAN_barriers_by_extent_of_travel_eV": {"in all three dimensions": 1.94}}, "path": {"about": "Structures and energies here are r²SCAN's as relaxed, before the final single points, and energies count from form A. A letter stands for all of a form's copies by symmetry, and a hop may be taken either way. Up to five of the lowest forms are listed, with those on the path. Other atoms than those named may lie well off their sites.", "forms": {"A": {"r2SCAN_energy_eV": 0.0, "is": "Ta between the sites. Nearest to the guest are 4 Ga at 2.53 to 2.66 Å and 6 P at 2.68 to 2.80 Å."}, "B": {"r2SCAN_energy_eV": 0.52, "is": "Ta on a site of Ga, with a displaced Ga atom 2.5 Å from it. Nearest to the guest are 4 P at 2.43 to 2.44 Å and 1 Ga at 2.49 Å."}, "C": {"r2SCAN_energy_eV": 0.82, "is": "Ta between the sites. Nearest to the guest are 4 P at 2.39 to 2.58 Å, 1 Ga at 2.53 Å and 4 Ga at 2.82 to 2.94 Å."}}, "hops": [{"hop": 1, "between": ["A", "C"], "largest_moves": "Ta by 2.3 Å", "r2SCAN_energies_along_it_eV": [0.02, 0.21, 1.05, 1.94, 1.3, 0.86, 0.82], "is_the_highest": true, "its_moments_or_occupations_change_on_the_way": true}], "a_sequence_of_hops_that_repeats": [1, 1], "at_the_highest_saddle": "Nearest to the guest are 3 P at 2.41 to 2.53 Å, 1 Ga at 2.44 Å and 2 Ga at 2.74 to 2.75 Å."}, "other_spins_with_energies_over_this_lowest_form": [{"unpaired_electrons": 3, "lowest_form_eV": {"r2SCAN": 0.68, "HSE06": 0.68}, "top_of_its_path_eV": {"r2SCAN": 1.66, "HSE06": 1.7}}], "r2SCAN_as_relaxed_by_sites_in_the_supercell_eV": {"64": 2.02, "216": 1.94, "64, for the larger cell's form and saddle": 2.03}, "structures": {"about": "The cells are the host's r²SCAN ones. The atoms are those within 4.5 Å of the guest, in Å from it, as r²SCAN relaxed them. The saddle needn't lie beside the lowest form.", "space_group": "F-43m (216)", "conventional_cell_ang": [[5.451, 0.0, 0.0], [0.0, 5.451, 0.0], [0.0, 0.0, 5.451]], "supercell_ang": [[0.0, -16.353, 0.0], [-16.353, 0.0, 0.0], [0.0, 0.0, -16.353]], "lowest_form": ["Ta 0.00 0.00 0.00", "Ga 1.49 -1.49 1.41", "Ga -1.40 -1.50 -1.50", "Ga 1.50 1.40 -1.50", "Ga -1.53 1.53 1.54", "P -0.05 2.68 0.06", "P -2.68 0.05 0.05", "P -0.05 0.05 2.69", "P 0.01 -0.01 -2.80", "P 0.00 -2.80 0.00", "P 2.80 0.00 0.00", "Ga -1.36 4.06 -1.34", "Ga -4.06 1.36 -1.34", "Ga 1.35 4.06 1.37", "Ga -4.06 -1.35 1.37", "Ga -1.37 -1.35 4.06", "Ga 1.35 1.37 4.06"], "highest_saddle": ["Ta 0.00 0.00 0.00", "P -1.03 2.17 -0.21", "P 2.17 -1.04 -0.23", "Ga 0.83 0.82 -2.15", "P -0.73 -0.74 2.31", "Ga -2.43 0.71 1.06", "Ga 0.73 -2.44 1.05", "Ga -1.96 -1.98 -1.64", "P -0.69 -0.71 -3.20", "Ga 0.57 3.36 1.00", "Ga 3.37 0.56 1.00", "P 1.95 1.94 2.30", "P -3.55 -0.75 -0.38", "P -0.73 -3.57 -0.38", "Ga 0.62 0.60 3.72", "Ga -2.20 3.39 -1.80", "Ga 3.40 -2.22 -1.81"]}, "notes_on_the_results": {"doubts": ["The search reached its limit of time before it had tried every likely hop, so a lower path is likelier than usual.", "If the spin changes on the way, to 3 unpaired electrons, the barrier in r²SCAN could be as low as 1.66 eV. The crossing between the spins wasn't calculated.", "If the spin changes on the way, to 3 unpaired electrons, the barrier in HSE06 could be as low as 1.70 eV. The crossing between the spins wasn't calculated."]}, "warnings_in_any_run_including_those_set_aside": {"cutoff_below_recommended": "The cutoff of 420 eV is below the recommended 500 eV.", "changed_orbitals": "An atom's p, d or f electrons moved to other orbitals or atoms between two SCF runs.", "changed_spin": "The magnetic moment of an atom or the cell changed by 0.4 Bohr magnetons between two SCF runs.", "neb_electronic_states": "The barrier may be based on energies from two different electronic states.", "neb_end_point": "The first end point is at least 0.057 eV higher than another geometry on the same side of the energy maximum, so the barrier from this end point is underestimated.", "gap_may_close": "At the first end point: The band gap may be spurious or overestimated because this calculation uses exact exchange with too few k-points."}, "run_times": ["a first look at one charge, with several r²SCAN relaxations side by side, in our DFT code (65 atoms): 2,327 s on 16 vCPUs (AMD EPYC).", "a stretch of the search, which is many r²SCAN relaxations and elastic bands, in our DFT code, 18 runs (65 atoms): 4,071 to 9,089 s each on 16 vCPUs (AMD EPYC, Intel Xeon).", "r²SCAN single point, in our DFT code, 7 runs (65 atoms): 40 to 152 s each on 16 vCPUs (AMD EPYC).", "a stretch of the search, which is many r²SCAN relaxations and elastic bands, in our DFT code, 2 runs (217 atoms): 6,275 to 7,794 s each on 32 vCPUs (AMD EPYC).", "r²SCAN single point, at the higher cutoff and on the finer mesh, in our DFT code, 8 runs (217 atoms): 447 to 1,360 s each on 16 vCPUs (AMD EPYC).", "r²SCAN single point, at the higher cutoff and on the finer mesh, in our DFT code, 4 runs (217 atoms): 368 to 1,073 s each on 32 vCPUs (AMD EPYC).", "relaxations in r²SCAN and then in HSE06, in our DFT code, 4 runs (65 atoms): 489 to 611 s each on 16 vCPUs (AMD EPYC).", "elastic bands in r²SCAN and then in HSE06, with their ends' relaxations, in our DFT code, 4 runs (65 atoms): 1,588 to 2,669 s each on 16 vCPUs (AMD EPYC).", "elastic bands in r²SCAN and then in HSE06, with their ends' relaxations, in our DFT code, 6 runs (65 atoms): 1,159 to 6,515 s each on 32 vCPUs (AMD EPYC, Intel Xeon).", "HSE06 single point, in our DFT code, 2 runs (65 atoms): 348 to 487 s each on 16 vCPUs (AMD EPYC)."]}